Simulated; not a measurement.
{"material": "GaN with Ca on 12.5% of the cation sites and compensating vacancies on 4.17% of the N sites, stress-free", "series": ["Wurtzites with 6 Ca on cation sites and 2 anion vacancies, in a cell of 48 formula units, stress-free: the host changes", "GaN with 6 X on cation sites and 2 anion vacancies, in a cell of 48 formula units, stress-free: the element X changes", "GaN with 3n Ca on cation sites and n anion vacancies, in a cell of 48 formula units, stress-free: the number n changes"], "method": "Plane-wave PAW DFT in our DFT code, with static nuclei, in a neutral periodic cell of 48 formula units, Ga42Ca6N46. Structures were searched with the learned potential PET-MAD, which also proposed the steps, and relaxed on r²SCAN+rVV10's forces at the k-point (¼, ¼, ¼). Values in r²SCAN, PBEsol and LDA are each relaxed again in that functional, on its own lattice, and HSE06's are single points on the r²SCAN+rVV10 structures. Energies, gaps and charges are taken on four k-points that include Γ, after a search for lower electronic states, which also tries spin in the main method, and in the others if the gap is narrow. A gap is between the last filled and the first empty level there, a defect's included. The smooth cutoff is centred at 570 eV, or 510 eV in HSE06. The cell's size and c/a are free, and it keeps its hexagonal shape. The cations are in one fixed quasi-random arrangement. Coordinations are Hoppe's effective ones, with their weighted bond lengths. The dopants' and vacancies' sites aren't searched again in the reversed state, so it can differ in energy. Uniform reversal is a climbing elastic band on which the columns of atoms along c are held in step. The atoms are otherwise free. A barrier is its top over the starting state. That top wasn't tested for a second unstable direction, so a lower way may lie beside it. The polarisation is half the charge that a reversal moves along c, by Berry phases. Those phases, and the images' and the reversed state's energies, are at (¼, ¼, ¼). The steepest slope is the field along c at which the band's own path would run downhill throughout. Nothing is relaxed in a field, so it only estimates the intrinsic coercive field. Real films switch by nuclei and moving walls, at lower fields. The free path holds no atoms, and its barrier depends on the cell's size. It was searched with PET-MAD, on which its way between the saddles rests. The other methods have only the saddle that is highest in the main one.", "known_errors": ["The checks against measurements give mean differences, for r²SCAN+rVV10 unless another method is named. Our marks were set beforehand. A value's is in brackets, and changes between compositions or stresses have to be within 50% of their size, with 80% going the right way.", "The polarisation, against the remanent one of AlScN, AlBN, AlYN, AlGdN, GaScN and ZnMgO films: 7% off on 15 values (mark 10%); the changes are 37% off; 6 of 6 go the right way. This met our marks.", "The steepest slope of a uniform reversal's energy against its polarisation, in stress-free cells, against alloy films' coercive fields: 4.0 times as large on 9 values (mark 50%). This missed our marks. In clamped AlScN it's 6 times. Films switch by nuclei and moving walls.", "That slope's relative changes, against those of coercive fields: the changes are 39% off; 12 of 14 go the right way. This met our marks.", "Barriers have no measured values. Other dopants weren't checked, nor the effects of vacancies.", "VASP's r²SCAN+rVV10 differs by 1% on 6 barriers (of 228 meV per formula unit on average).", "In undoped crystals, on 24 barriers (of 409 meV per formula unit on average), the differences from the RPA are 3% for r²SCAN+rVV10, 4% for r²SCAN, 8% for PBEsol, 4% for LDA and 2% for HSE06.", "The free path is searched twice, the second time harder, and the lower sound one is kept. ", "Our DFT code warns that the Berry phases' mesh is coarse, but 2×2×4 k-points changed 7 polarisations by 0.2% at most.", "Another quasi-random arrangement of the dopants changed 12 uniform barriers by 4% on average, and 19 meV per formula unit at most."], "starting_state": {"r²SCAN+rVV10": {"a_A": 3.245, "c_A": 5.201, "c_over_a": 1.603, "mean_u": 0.389, "least_and_most_buckling_of_a_column_A": [0.08, 0.73], "volume_per_cation_site_A3": 23.72, "by_element": {"Ga": {"coordination": 3.9, "bond_A": 1.949, "bader_charge_e": 1.63}, "Ca": {"coordination": 3.3, "bond_A": 2.27, "bader_charge_e": 1.43}, "N": {"coordination": 3.8, "bond_A": 1.96, "bader_charge_e": -1.68}}}, "gap_eV": {"r²SCAN+rVV10": 0.58, "HSE06": 1.26}}, "uniform_reversal": {"by the layered hexagonal structure": {"motion": "Each buckled layer flattens, and buckles the other way.", "barrier_meV_per_formula_unit": {"r²SCAN+rVV10": 335.2, "r²SCAN": 341.7, "PBEsol": 315.8, "LDA": 325.5, "HSE06": 340.1}, "polarisation_uC_per_cm2": {"r²SCAN+rVV10": 112.8, "r²SCAN": 113.0, "PBEsol": 113.3, "LDA": 115.6}, "steepest_slope_as_a_field_there_and_back_MV_per_cm": {"r²SCAN+rVV10": [33.0, 34.9], "r²SCAN": [32.9, 34.2], "PBEsol": [31.6, 33.3], "LDA": [32.9, 34.9]}, "reversed_state's_energy_meV_per_formula_unit": {"r²SCAN+rVV10": -6.5, "r²SCAN": -6.3, "PBEsol": -5.5, "LDA": -5.6}, "r²SCAN+rVV10": {"anions'_mean_travel_against_the_cations_A": 1.167, "effective_charge_of_an_anion_over_that_travel_e": -2.99, "images": {"charge_switched_uC_per_cm2": [0.0, 2.1, 10.0, 23.5, 46.7, 78.8, 114.9, 148.8, 178.6, 200.9, 214.4, 221.9, 225.5], "energy_meV_per_formula_unit": [0.0, 5.0, 39.0, 104.4, 198.1, 294.2, 335.7, 297.1, 205.0, 110.6, 42.7, 4.5, -6.5], "largest_force_left_eV_per_A": 0.06}}, "top": {"r²SCAN+rVV10": {"a_A": 3.377, "c_A": 4.693, "c_over_a": 1.39, "mean_u": 0.4999, "least_and_most_buckling_of_a_column_A": [-0.09, 0.17], "volume_per_cation_site_A3": 23.17, "by_element": {"Ga": {"coordination": 3.6, "bond_A": 1.957, "bader_charge_e": 1.66}, "Ca": {"coordination": 3.7, "bond_A": 2.253, "bader_charge_e": 1.41}, "N": {"coordination": 3.6, "bond_A": 1.968, "bader_charge_e": -1.7}}}, "gap_eV": {"r²SCAN+rVV10": 0.51, "HSE06": 1.11}}}}, "lowest_free_path_found": {"search": "PET-MAD relaxed 10 paths, towards 1 reversed state. The one that was kept, by its r²SCAN+rVV10 top, began as the route by the layered hexagonal structure, taken by single columns. It has 19 high summits in PET-MAD, of which r²SCAN+rVV10 refined 2.", "barrier_meV_per_formula_unit": {"r²SCAN+rVV10": 74.7, "r²SCAN": 69.4, "PBEsol": 69.4, "LDA": 74.9, "HSE06": 66.8}, "r²SCAN+rVV10": {"barrier_eV_per_cell": 3.59, "barrier_over_the_lowest_uniform_one": 0.22, "columns_at_the_top": {"under a fifth of the way": 10, "on their way": 2, "over four fifths of the way": 12}}, "top": {"r²SCAN+rVV10": {"a_A": 3.264, "c_A": 5.265, "c_over_a": 1.613, "mean_u": 0.5099, "least_and_most_buckling_of_a_column_A": [-0.75, 0.7], "volume_per_cation_site_A3": 24.29, "by_element": {"Ga": {"coordination": 3.8, "bond_A": 1.943, "bader_charge_e": 1.63}, "Ca": {"coordination": 3.3, "bond_A": 2.248, "bader_charge_e": 1.43}, "N": {"coordination": 3.7, "bond_A": 1.953, "bader_charge_e": -1.68}}}, "gap_eV": {"r²SCAN+rVV10": 0.61, "HSE06": 1.25}}}, "changes": {"from": "GaN, stress-free", "the barrier to uniform reversal by the layered hexagonal structure, in meV per formula unit": {"r²SCAN+rVV10": -155.0, "r²SCAN": -153.7, "PBEsol": -152.3, "LDA": -161.5, "HSE06": -149.6, "methods_agree_on_the_sign": "yes"}, "the barrier on the lowest free path found, in meV per formula unit": {"r²SCAN+rVV10": -51.5, "r²SCAN": -50.6, "PBEsol": -49.1, "LDA": -51.7, "HSE06": -49.6, "methods_agree_on_the_sign": "yes"}, "the polarisation that reverses by the layered hexagonal structure, in μC/cm²": {"r²SCAN+rVV10": -21.4, "r²SCAN": -20.5, "PBEsol": -20.4, "LDA": -21.0, "methods_agree_on_the_sign": "yes"}}, "r²SCAN+rVV10_structure_at_the_top_by_the_layered_hexagonal_structure": {"cell_A": [[10.13, 0.0, 0.0], [0.0, 11.697, 0.0], [0.0, 0.0, 9.387]], "fractional_positions": {"Ga": "0.0037 0.0007 0.9754; 0.1712 0.2496 0.9579; 0.0050 0.1648 0.2179; 0.1587 0.4140 0.2210; 0.9968 0.0009 0.4691; 0.1656 0.2534 0.4854; 0.9958 0.1637 0.7266; 0.1340 0.4055 0.7225; 0.9988 0.5055 0.9712; 0.1653 0.7572 0.9635; 0.0105 0.6723 0.2160; 0.1680 0.9194 0.2294; 0.9973 0.5057 0.4774; 0.1616 0.7526 0.4831; 0.9926 0.6734 0.7304; 0.1620 0.9229 0.7152; 0.3349 0.9986 0.9700; 0.5082 0.2403 0.9725; 0.3306 0.1674 0.2149; 0.4858 0.3965 0.2088; 0.5181 0.2515 0.4626; 0.3390 0.1629 0.7271; 0.3324 0.5082 0.0052; 0.5027 0.7553 0.9693; 0.3290 0.6826 0.2248; 0.4991 0.9212 0.2278; 0.5051 0.7531 0.4769; 0.5074 0.9208 0.7170; 0.6701 0.9965 0.9717; 0.8370 0.2504 0.9835; 0.6728 0.1556 0.2167; 0.6764 0.9974 0.4726; 0.8388 0.2475 0.4634; 0.6756 0.1626 0.7270; 0.8341 0.4133 0.7212; 0.6717 0.5036 0.9331; 0.8351 0.7522 0.9878; 0.8395 0.9188 0.2190; 0.6790 0.5040 0.5037; 0.8379 0.7528 0.4575; 0.6747 0.6794 0.7230; 0.8371 0.9170 0.7260", "Ca": "0.3360 0.0099 0.4739; 0.4702 0.4134 0.7339; 0.3427 0.4928 0.4452; 0.3286 0.6630 0.7219; 0.8146 0.4205 0.2267; 0.6589 0.6538 0.2229", "N": "0.0047 0.0023 0.2154; 0.1673 0.2550 0.2158; 0.0060 0.1661 0.4708; 0.1508 0.4169 0.5119; 0.9971 0.0033 0.7308; 0.1646 0.2420 0.7291; 0.0032 0.1707 0.9753; 0.1827 0.4226 0.9320; 0.0133 0.5069 0.2074; 0.1671 0.7571 0.2186; 0.0000 0.6651 0.4732; 0.1490 0.9123 0.4735; 0.9881 0.5065 0.7422; 0.1491 0.7612 0.7286; 0.0006 0.6709 0.9750; 0.1686 0.9203 0.9728; 0.3324 0.0048 0.2149; 0.5029 0.2363 0.2040; 0.3420 0.2043 0.4767; 0.5483 0.4140 0.4139; 0.3342 0.9990 0.7303; 0.5091 0.2376 0.7354; 0.3352 0.1678 0.9682; 0.5104 0.4229 0.9989; 0.3259 0.4942 0.2074; 0.4887 0.7610 0.2166; 0.3340 0.6794 0.4706; 0.5219 0.9121 0.4762; 0.5145 0.7586 0.7312; 0.3335 0.6689 0.9809; 0.5025 0.9204 0.9701; 0.6692 0.9943 0.2179; 0.8365 0.2362 0.2285; 0.6736 0.1629 0.4707; 0.8391 0.4180 0.4841; 0.6751 0.0006 0.7282; 0.8359 0.2503 0.7184; 0.6765 0.1637 0.9752; 0.8301 0.4168 0.9716; 0.8476 0.7547 0.2264; 0.6721 0.6646 0.4780; 0.8376 0.9176 0.4687; 0.6688 0.5059 0.7278; 0.8356 0.7561 0.7207; 0.6710 0.6652 0.9700; 0.8370 0.9164 0.9779"}}, "run_times": ["one route's r²SCAN+rVV10 relaxations and elastic bands in our DFT code, with starts and steps from PET-MAD (94 atoms): 814 s on 8 vCPUs (AMD EPYC).", "a search for paths with PET-MAD, and its r²SCAN+rVV10 saddles in our DFT code, 2 runs (94 atoms): 2,485 to 6,390 s each on 16 vCPUs (Intel Xeon).", "r²SCAN+rVV10 single points in our DFT code, with a search for lower electronic states and Bader charges (94 atoms): 4,351 s on 8 vCPUs (Intel Xeon).", "the phases, bands and saddle relaxed again in r²SCAN, in our DFT code, with steps from PET-MAD (94 atoms): 1,266 s on 8 vCPUs (AMD EPYC).", "r²SCAN single points in our DFT code, with a search for lower electronic states (94 atoms): 1,572 s on 8 vCPUs (Intel Xeon).", "the phases, bands and saddle relaxed again in PBEsol, in our DFT code, with steps from PET-MAD (94 atoms): 722 s on 8 vCPUs (AMD EPYC).", "PBEsol single points in our DFT code, with a search for lower electronic states (94 atoms): 587 s on 8 vCPUs (AMD EPYC 9755).", "the phases, bands and saddle relaxed again in LDA, in our DFT code, with steps from PET-MAD (94 atoms): 629 s on 8 vCPUs (AMD EPYC).", "LDA single points in our DFT code, with a search for lower electronic states (94 atoms): 629 s on 8 vCPUs (Intel Xeon).", "HSE06 single points in our DFT code, with a search for lower electronic states (94 atoms): 137 s on one H100.", "r²SCAN+rVV10 single points in our DFT code, with a search for lower electronic states and Berry phases (94 atoms): 141 s on 8 vCPUs (AMD EPYC).", "r²SCAN single points in our DFT code, with a search for lower electronic states and Berry phases (94 atoms): 200 s on 8 vCPUs (Intel Xeon).", "PBEsol single points in our DFT code, with a search for lower electronic states and Berry phases (94 atoms): 535 s on 8 vCPUs (Intel Xeon).", "LDA single points in our DFT code, with a search for lower electronic states and Berry phases (94 atoms): 711 s on 8 vCPUs (Intel Xeon)."]}